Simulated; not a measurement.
{"conductor": "Ag (fcc)", "space_group": "Fm-3m (225)", "shape": "a free-standing (100) film", "atoms_in_the_bare_cut's_repeat": "Ag2", "nominal_thickness_nm_at_r²SCAN's_lattice": 0.41, "series": ["The (100) films of Ag (fcc)"], "about": "The ballistic conductance counts the channels that are open along the current, with the atoms at rest. It's the most that this perfect periodic structure could pass, with ideal contacts, and isn't a resistivity: a real line conducts far less once it's longer than a mean free path, and roughness can scatter its surface's states most.", "method": "Plane-wave PAW DFT in VASP, in r²SCAN, PBEsol, RPBE and PBEsol+SOC, at 450 eV, with the datasets Ag, about 15 Å of vacuum and no dipole correction. The structure is r²SCAN's, and in PBEsol and RPBE it's scaled evenly to that method's own bulk volume, without being relaxed again. PBEsol+SOC adds spin–orbit coupling to PBEsol's converged potential, without further self-consistency. The self-consistent run, which gives the work function, has a Gaussian smearing of 0.06 eV, and k-points that span 160 Å or more. In its fixed potential we took the bands and their slopes at 488 k-points in r²SCAN, on a mesh that is 3 times as fine near the Fermi level. Our own script then continued each level linearly across its cell of that mesh, found the chemical potential at 300 K, and averaged the number of open channels over the electrons' energies. The bulk's values are calculated likewise, along the same direction. The nominal thickness is that of a layer that holds the conductor's atoms at the bulk's mean volume for an atom. The excess energy is at 0 K, over as much of the bulk crystal as its atoms make. 1 fΩ m² is 10⁻¹⁵ Ω m², and one quantum is 77.5 µS.", "structure_found_by": "It's a flat cut through the crystal. It keeps r²SCAN's bulk lattice along its plane, in the shortest repeat. PBEsol relaxed all its atoms, both as cut and from a shaken start with no symmetry. The shaken one ended no lower, to within 3 meV, so r²SCAN then relaxed the other. Longer repeats and other packings weren't searched, so it needn't be the lowest form, and a real film might reconstruct or break up. r²SCAN's relaxation has 0.1 eV of smearing, and k-points that span 40 Å or more. With those it also tried a start with parallel moments and one with mixed signs. No moment of 0.1 μB stayed that lowers the cell by 3 meV, so the final runs start with no spin.", "tests": "Our sums gave free electrons' exact conductance within 1% in one, two and three dimensions, but they can miscount at a node or a small gap, usually upwards, unless the mesh there is very fine. Several metals' bulk conductances are within about 1% of those that a second code, our DFT code, gave by another method, and CoSi's and CuAl2's within 3%. A finer mesh moved most tested bulks' by at most about 1%. In seven films, of Cu, Ru, Mo, NiAl, MoP, CoSi and NbAs, a cutoff of 600 eV, 5 Å more vacuum, denser k-points or a finer mesh for the bands moved r²SCAN's conductance by at most 1.1%, its excess energy by 0.4% and its work function by 0.03 eV (0.7%). ", "lab_check": "The conductance hasn't been checked against measurements. The work functions missed our check, on 24 clean faces of ten elements, in films of 1.5 nm or more, against Derry, Kern and Worth's recommended values (as arXiv:1902.07811 quotes them). On average r²SCAN's were 0.28 eV (5.9%) off, PBEsol's 0.20 eV (4.2%) and RPBE's 0.41 eV (8.7%), mostly too low, where our mark was 5%. Their changes between faces were 38 to 43% off, against a mark of 35%, though about 89% had the right sign.", "results": {"r²SCAN": {"ballistic_conductance_along": {"[011]": {"in_quanta_of_2e2_over_h_per_nm_of_width": 5.33, "per_area_of_the_cross_section_per_fOhm_m2": 1.01, "the_bulk's_per_fOhm_m2": 0.907, "over_the_bulk's": 1.11, "quanta_with_the_chemical_potential_shifted_by_eV": {"-0.2": 5.12, "-0.1": 5.23, "+0.1": 5.43, "+0.2": 5.53}, "conductivity_over_the_bulk's_if_all_states_had_one_lifetime": 1.08}, "[001]": {"in_quanta_of_2e2_over_h_per_nm_of_width": 5.33, "per_area_of_the_cross_section_per_fOhm_m2": 1.01, "the_bulk's_per_fOhm_m2": 0.856, "over_the_bulk's": 1.18, "quanta_with_the_chemical_potential_shifted_by_eV": {"-0.2": 5.12, "-0.1": 5.23, "+0.1": 5.43, "+0.2": 5.52}, "conductivity_over_the_bulk's_if_all_states_had_one_lifetime": 1.08}}, "density_of_states_at_the_chemical_potential_per_eV_and_atom_of_the_conductor": 0.309, "the_bulk's_density_of_states": 0.258, "work_function_eV": 4.44, "excess_energy_eV_per_atom": 0.544, "excess_energy_per_nominal_surface_J_m2": 1.03}, "PBEsol": {"lengths_scaled_by": 0.9872, "ballistic_conductance_along": {"[011]": {"in_quanta_of_2e2_over_h_per_nm_of_width": 5.42, "per_area_of_the_cross_section_per_fOhm_m2": 1.04, "the_bulk's_per_fOhm_m2": 0.925, "over_the_bulk's": 1.12, "quanta_with_the_chemical_potential_shifted_by_eV": {"-0.2": 5.19, "-0.1": 5.31, "+0.1": 5.52, "+0.2": 5.62}, "conductivity_over_the_bulk's_if_all_states_had_one_lifetime": 1.1}, "[001]": {"in_quanta_of_2e2_over_h_per_nm_of_width": 5.4, "per_area_of_the_cross_section_per_fOhm_m2": 1.03, "the_bulk's_per_fOhm_m2": 0.87, "over_the_bulk's": 1.19, "quanta_with_the_chemical_potential_shifted_by_eV": {"-0.2": 5.18, "-0.1": 5.3, "+0.1": 5.5, "+0.2": 5.6}, "conductivity_over_the_bulk's_if_all_states_had_one_lifetime": 1.1}}, "density_of_states_at_the_chemical_potential_per_eV_and_atom_of_the_conductor": 0.316, "the_bulk's_density_of_states": 0.262, "work_function_eV": 4.6, "excess_energy_eV_per_atom": 0.582, "excess_energy_per_nominal_surface_J_m2": 1.14}, "RPBE": {"lengths_scaled_by": 1.0253, "ballistic_conductance_along": {"[011]": {"in_quanta_of_2e2_over_h_per_nm_of_width": 5.18, "per_area_of_the_cross_section_per_fOhm_m2": 0.953, "the_bulk's_per_fOhm_m2": 0.867, "over_the_bulk's": 1.1, "quanta_with_the_chemical_potential_shifted_by_eV": {"-0.2": 4.95, "-0.1": 5.07, "+0.1": 5.28, "+0.2": 5.39}, "conductivity_over_the_bulk's_if_all_states_had_one_lifetime": 1.08}, "[001]": {"in_quanta_of_2e2_over_h_per_nm_of_width": 5.2, "per_area_of_the_cross_section_per_fOhm_m2": 0.957, "the_bulk's_per_fOhm_m2": 0.822, "over_the_bulk's": 1.16, "quanta_with_the_chemical_potential_shifted_by_eV": {"-0.2": 4.97, "-0.1": 5.09, "+0.1": 5.3, "+0.2": 5.4}, "conductivity_over_the_bulk's_if_all_states_had_one_lifetime": 1.08}}, "density_of_states_at_the_chemical_potential_per_eV_and_atom_of_the_conductor": 0.338, "the_bulk's_density_of_states": 0.284, "work_function_eV": 4.25, "excess_energy_eV_per_atom": 0.359, "excess_energy_per_nominal_surface_J_m2": 0.65}, "PBEsol+SOC": {"lengths_scaled_by": 0.9872, "ballistic_conductance_along": {"[011]": {"in_quanta_of_2e2_over_h_per_nm_of_width": 5.42, "per_area_of_the_cross_section_per_fOhm_m2": 1.04, "the_bulk's_per_fOhm_m2": 0.925, "over_the_bulk's": 1.12, "quanta_with_the_chemical_potential_shifted_by_eV": {"-0.2": 5.19, "-0.1": 5.31, "+0.1": 5.52, "+0.2": 5.63}, "conductivity_over_the_bulk's_if_all_states_had_one_lifetime": 1.1}, "[001]": {"in_quanta_of_2e2_over_h_per_nm_of_width": 5.4, "per_area_of_the_cross_section_per_fOhm_m2": 1.03, "the_bulk's_per_fOhm_m2": 0.87, "over_the_bulk's": 1.19, "quanta_with_the_chemical_potential_shifted_by_eV": {"-0.2": 5.18, "-0.1": 5.3, "+0.1": 5.5, "+0.2": 5.6}, "conductivity_over_the_bulk's_if_all_states_had_one_lifetime": 1.1}}, "density_of_states_at_the_chemical_potential_per_eV_and_atom_of_the_conductor": 0.317, "the_bulk's_density_of_states": 0.263}}, "agreement_on_the_conductance_per_area": {"[011]": {"range_across_methods_as_percent_of_their_mean": 8, "it_is": "above the bulk's in every method"}, "[001]": {"range_across_methods_as_percent_of_their_mean": 7, "it_is": "above the bulk's in every method"}}, "inside_the_film": {"about": "In r²SCAN. The shares of the conductance along [011] weigh each state by its projections on the atoms' spheres, which favour d orbitals.", "layers": 2, "spacings_of_the_top_layers_in_the_bulk_and_here_A": [[2.053, 1.982]], "percent_of_the_conductance_by_layer_from_the_top": [["Ag", 50.0], ["Ag", 50.0]]}, "structure_in_r²SCAN": {"repeat_A": [[2.9027, 0.0, 0.0], [0.0, 2.9027, 0.0]], "currents'_directions": {"[011]": [1.0, 0.0, 0.0], "[001]": [0.707, 0.707, 0.0]}, "atoms_A": [["Ag", 1.451, 1.451, 7.559], ["Ag", 0.0, 0.0, 9.541]]}, "run_times": ["r²SCAN relaxation of a bulk crystal, in VASP (1 atoms): 16 s on 16 vCPUs (Intel Xeon).", "r²SCAN bands of a bulk crystal, in VASP (1 atoms): 154 s on 16 vCPUs (AMD EPYC).", "PBEsol relaxation of a bulk crystal, in VASP, 2 runs (1 atoms): 5 to 8 s each on 16 vCPUs (Intel Xeon).", "PBEsol bands of a bulk crystal, in VASP (1 atoms): 69 s on 16 vCPUs (AMD EPYC).", "RPBE relaxation of a bulk crystal, in VASP, 2 runs (1 atoms): 6 to 12 s each on 16 vCPUs (Intel Xeon).", "RPBE bands of a bulk crystal, in VASP (1 atoms): 113 s on 16 vCPUs (Intel Xeon).", "PBEsol bands with spin–orbit coupling of a bulk crystal, in VASP (1 atoms): 325 s on 16 vCPUs (Intel Xeon).", "PBEsol relaxation of a film, in VASP, 2 runs (2 atoms): 16 to 26 s each on 16 vCPUs (AMD EPYC).", "r²SCAN relaxation of a film, in VASP (2 atoms): 41 s on 16 vCPUs (Intel Xeon).", "r²SCAN single point of a film, in VASP, 2 runs (2 atoms): 57 s each on 16 vCPUs (AMD EPYC).", "r²SCAN bands of a film, in VASP (2 atoms): 354 s on 16 vCPUs (Intel Xeon).", "r²SCAN single point of a bulk crystal, in VASP (1 atoms): 553 s on 16 vCPUs (AMD EPYC).", "PBEsol bands of a film, in VASP (2 atoms): 138 s on 16 vCPUs (AMD EPYC).", "PBEsol single point of a bulk crystal, in VASP (1 atoms): 286 s on 16 vCPUs (AMD EPYC).", "RPBE bands of a film, in VASP (2 atoms): 401 s on 16 vCPUs (Intel Xeon).", "RPBE single point of a bulk crystal, in VASP (1 atoms): 340 s on 16 vCPUs (AMD EPYC).", "PBEsol bands with spin–orbit coupling of a film, in VASP (2 atoms): 452 s on 16 vCPUs (Intel Xeon)."]}